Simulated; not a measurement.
{"formula": "Zn2TiON2", "space_group": "Cmc2_1", "property": "infrared spectrum", "method": {"name": "r²SCAN, from the harmonic vibrations at Γ and the Born charges", "program": "dft", "known_error": "In our tests of r²SCAN on 200 measured infrared and Raman lines of 41 crystals, half of the frequencies were within 1.6% and nine in ten within 7%, soft ones worst, but no intensity was compared with a measurement."}, "notes": ["By symmetry, the optical modes are 8A2, seen in Raman spectra alone; and 9A1 + 7B1 + 9B2, seen in both Raman and infrared spectra.", "Only a few kinds of bond are examined in naming a mode's motion, so it may also stretch others.", "The lines are at their harmonic, transverse frequencies. Stability away from Γ wasn't calculated. Intensities are areas, averaged over directions and for a mole of the formula as it's written. A relative one has the largest as 100, and is null where symmetry forbids the line. Brackets give the direction of the field that is absorbed. Only the main shares of the kinetic energy are given.", "The remaining notes are on the crystal's structure and ground state.", "The gap in r²SCAN is typically 20 to 30% too narrow, by our tests."], "values": {"infrared_active_lines": 25, "strongest_line_cm-1": 698, "its_intensity_km_per_mol": 1812, "total_intensity_km_per_mol": 5972, "highest_polar_longitudinal_frequency_cm-1": 846, "lines": [{"frequency_cm-1": 93, "symmetry": "A2", "relative_intensity": null, "raman_active": true, "kinetic_energy": "Zn 88%"}, {"frequency_cm-1": 107, "symmetry": "A1 (∥ c)", "relative_intensity": 0, "raman_active": true, "kinetic_energy": "Zn 80%"}, {"frequency_cm-1": 139, "symmetry": "A2", "relative_intensity": null, "raman_active": true, "kinetic_energy": "Zn 85%"}, {"frequency_cm-1": 141, "symmetry": "B1 (∥ a)", "relative_intensity": 2, "raman_active": true, "kinetic_energy": "Zn 83%"}, {"frequency_cm-1": 142, "symmetry": "B2 (∥ b)", "relative_intensity": 0, "raman_active": true, "kinetic_energy": "Zn 97%"}, {"frequency_cm-1": 149, "symmetry": "A1 (∥ c)", "relative_intensity": 1, "raman_active": true, "kinetic_energy": "Zn 86%"}, {"frequency_cm-1": 168, "symmetry": "B1 (∥ a)", "relative_intensity": 0, "raman_active": true, "kinetic_energy": "Zn 86%"}, {"frequency_cm-1": 171, "symmetry": "A2", "relative_intensity": null, "raman_active": true, "kinetic_energy": "Zn 70%, Ti 19%"}, {"frequency_cm-1": 188, "symmetry": "A1 (∥ c)", "relative_intensity": 2, "raman_active": true, "kinetic_energy": "Ti 43%, Zn 38%, O 16%"}, {"frequency_cm-1": 190, "symmetry": "B2 (∥ b)", "relative_intensity": 2, "raman_active": true, "kinetic_energy": "Zn 61%, Ti 26%"}, {"frequency_cm-1": 235, "symmetry": "B2 (∥ b)", "relative_intensity": 5, "raman_active": true, "kinetic_energy": "Zn 52%, Ti 27%, O 20%"}, {"frequency_cm-1": 244, "symmetry": "B1 (∥ a)", "relative_intensity": 9, "raman_active": true, "kinetic_energy": "Zn 56%, O 32%"}, {"frequency_cm-1": 262, "symmetry": "A1 (∥ c)", "relative_intensity": 0, "raman_active": true, "kinetic_energy": "Ti 54%, O 21%, Zn 19%"}, {"frequency_cm-1": 277, "symmetry": "A2", "relative_intensity": null, "raman_active": true, "kinetic_energy": "Zn 40%, Ti 26%, O 21%"}, {"frequency_cm-1": 295, "symmetry": "A2", "relative_intensity": null, "raman_active": true, "kinetic_energy": "O 73%, Ti 19%"}, {"frequency_cm-1": 323, "symmetry": "B2 (∥ b)", "relative_intensity": 0, "raman_active": true, "kinetic_energy": "Ti 50%, O 25%, Zn 20%"}, {"frequency_cm-1": 357, "symmetry": "B1 (∥ a)", "relative_intensity": 0, "raman_active": true, "kinetic_energy": "O 50%, Ti 30%"}, {"frequency_cm-1": 448, "symmetry": "A1 (∥ c)", "relative_intensity": 2, "raman_active": true, "kinetic_energy": "O 47%, N 29%, Ti 19%"}, {"frequency_cm-1": 470, "symmetry": "B2 (∥ b)", "relative_intensity": 27, "raman_active": true, "kinetic_energy": "N 74%"}, {"frequency_cm-1": 470, "symmetry": "A1 (∥ c)", "relative_intensity": 39, "raman_active": true, "kinetic_energy": "N 57%, O 24%"}, {"frequency_cm-1": 481, "symmetry": "B1 (∥ a)", "relative_intensity": 35, "raman_active": true, "kinetic_energy": "N 92%"}, {"frequency_cm-1": 501, "symmetry": "A2", "relative_intensity": null, "raman_active": true, "kinetic_energy": "N 90%"}, {"frequency_cm-1": 514, "symmetry": "A2", "relative_intensity": null, "raman_active": true, "kinetic_energy": "N 96%"}, {"frequency_cm-1": 517, "symmetry": "B2 (∥ b)", "relative_intensity": 3, "raman_active": true, "kinetic_energy": "O 47%, Ti 33%, N 18%", "motion": "stretches Ti–O"}, {"frequency_cm-1": 533, "symmetry": "B1 (∥ a)", "relative_intensity": 3, "raman_active": true, "kinetic_energy": "N 91%"}, {"frequency_cm-1": 533, "symmetry": "A1 (∥ c)", "relative_intensity": 1, "raman_active": true, "kinetic_energy": "N 92%"}, {"frequency_cm-1": 556, "symmetry": "A1 (∥ c)", "relative_intensity": 34, "raman_active": true, "kinetic_energy": "O 76%, Ti 23%", "motion": "stretches Ti–O"}, {"frequency_cm-1": 559, "symmetry": "B2 (∥ b)", "relative_intensity": 0, "raman_active": true, "kinetic_energy": "N 92%"}, {"frequency_cm-1": 576, "symmetry": "B2 (∥ b)", "relative_intensity": 43, "raman_active": true, "kinetic_energy": "O 74%, Ti 22%", "motion": "stretches Ti–O"}, {"frequency_cm-1": 692, "symmetry": "A2", "relative_intensity": null, "raman_active": true, "kinetic_energy": "N 75%, Ti 25%", "motion": "stretches Ti–N"}, {"frequency_cm-1": 698, "symmetry": "B1 (∥ a)", "relative_intensity": 100, "raman_active": true, "kinetic_energy": "N 78%, Ti 22%", "motion": "stretches Ti–N"}, {"frequency_cm-1": 785, "symmetry": "B2 (∥ b)", "relative_intensity": 10, "raman_active": true, "kinetic_energy": "N 85%", "motion": "stretches Ti–N"}, {"frequency_cm-1": 801, "symmetry": "A1 (∥ c)", "relative_intensity": 8, "raman_active": true, "kinetic_energy": "N 88%", "motion": "stretches Ti–N"}]}, "structure": {"cell": {"a": 9.656, "b": 5.635, "c": 5.343}, "sites": [["Zn", "8b", 0.1786, 0.1464, 0], ["Ti", "4a", 0, 0.3331, 0.4812], ["O", "4a", 0, 0.3497, 0.8424], ["N", "8b", 0.1566, 0.1797, 0.3675]], "relaxed_in": "r²SCAN", "starting_structure": "a calculated one, made by putting other elements into a structure from the Materials Project or the Crystallography Open Database and relaxing it with the learned potential PET-OMat"}, "ground_state": {"method": "r²SCAN", "program": "dft", "energy_above_hull_meV_per_atom": 18, "magnetic_order": "none"}, "notes_on_the_results": {"notes": ["The Born charges, as means over directions and each element's atoms, are 2.06 for Zn, 3.73 for Ti, −2.55 for O and −2.65 for N. A line's dipole needn't follow from the mean Born charges, since their principal values run from 3.05 to 4.73 for Ti, from −3.68 to −1.50 for O and from −4.05 to −1.83 for N."]}, "run_times": {"this_property": ["r²SCAN DFPT Γ-point phonons, permittivity and Born charges with their ground state (12 atoms, 5×5×5 k-mesh, further k-points of its own for the field's response): 55 s on 16 vCPUs (Intel Xeon)."]}}